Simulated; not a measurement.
{"formula": "Mg3Au2Ga3", "space_group": "Cmcm", "property": "electric field gradients and quadrupole couplings", "method": {"name": "r²SCAN", "program": "dft", "known_error": "These runs use's own PAW data, which differ from the ground state's."}, "notes": ["The gradients are for atoms at rest. Vzz is the tensor's principal value of largest size. A coupling is the size of eQVzz/h, for the isotope's tabulated quadrupole moment Q (Stone, IAEA, INDC(NDS)-0833, 2021). A site's number counts its element's sites in the structure's order.", "Spin–orbit coupling is left out, which can move the gradients at and beside Au. In our tests it moved some heavy elements' by next to nothing, and Bi's in Bi₂Se₃ by over half."], "caution": "Some of these results are doubtful; see the notes after them.", "values": {"sites": {"Mg1": {"Vzz_1e21_V_per_m2": -0.43, "asymmetry": 0.18, "isotope": "25Mg", "quadrupole_coupling_size_MHz": 2.07, "highest_NQR_line_MHz": 0.618}, "Mg2": {"Vzz_1e21_V_per_m2": 1.26, "asymmetry": 0.82, "isotope": "25Mg", "quadrupole_coupling_size_MHz": 6.06, "highest_NQR_line_MHz": 1.65}, "Au": {"Vzz_1e21_V_per_m2": 17.2, "asymmetry": 0.34, "Vzz_axis": "towards a neighbouring Ga", "isotope": "197Au", "quadrupole_coupling_size_MHz": 227, "highest_NQR_line_MHz": 116}, "Ga1": {"Vzz_1e21_V_per_m2": -3.52, "asymmetry": 0.81, "isotope": "69Ga", "quadrupole_coupling_size_MHz": 14.5, "highest_NQR_line_MHz": 8.03}, "Ga2": {"Vzz_1e21_V_per_m2": 5.65, "asymmetry": 0.38, "isotope": "69Ga", "quadrupole_coupling_size_MHz": 23.3, "highest_NQR_line_MHz": 11.9}}}, "structure": {"cell": {"a": 4.231, "b": 9.784, "c": 14.47}, "sites": [["Mg", "4c", 0, 0.1573, 0.25], ["Mg", "8f", 0, 0.4271, 0.1193], ["Au", "8f", 0, 0.2863, 0.612], ["Ga", "4c", 0, 0.8779, 0.25], ["Ga", "8f", 0, 0.1195, 0.035]], "relaxed_in": "r²SCAN", "starting_structure": "a calculated one from the Alexandria database"}, "ground_state": {"method": "r²SCAN", "program": "dft", "energy_above_hull_meV_per_atom": 24, "magnetic_order": "none"}, "notes_on_the_results": {"notes": ["By Löwdin's projections in the DFT code, Au's d orbitals hold 9.64 electrons, and dxy + dx²−y² − (dxz + dyz)/2 − dz² is −0.03, with z along the axis of Vzz. These counts move charge from anions to cations, so they compare only between sites with like neighbours, and to about 0.03 electron. A positive imbalance makes Vzz more positive, but uneven p orbitals, which aren't counted, often outweigh it.", "The gradient at Au is less sure than the known error says. Those of linear gold(I) were 11 to 38% too small, and those of square-planar gold(III) up to 1.9 mm/s off, most of all where the measured one is near zero.", "At Mg1, Mg2, Ga1 and Ga2, a coarser mesh of k-points may change the gradient by up to a quarter, or by 0.04 × 10²¹ V/m² where it is small.", "Where the asymmetry is near 1, Vzz's sign and axis say little."]}, "run_times": {"this_property": ["r²SCAN single point with electric field gradients (16 atoms, 768 k-points): 1.9 min on 4 vCPUs (Intel Xeon).", "r²SCAN single point with electric field gradients on a coarser k-mesh as a check (16 atoms, 324 k-points): 97 s on 4 vCPUs (Intel Xeon).", "r²SCAN single point (16 atoms, 324 k-points): 24 s on 16 vCPUs (AMD EPYC).", "Together these used 20 vCPU-minutes."]}}